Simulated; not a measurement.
{"formula": "YWN3", "space_group": "P2_1/m", "property": "point defect", "of": {"defect": "Mg on Y's site"}, "method": {"name": "HSE06 supercell at one k-point, with the atoms held where r²SCAN left them after a search in PBEsol, and corrected for its size", "program": "VASP 6.6.1, with our DFT code for the band gap and the permittivities, and pydefect 0.10.1 for the correction"}, "notes": ["Charges from +3 to −1 were calculated, in a supercell of 80 atoms whose images lie 10.9 Å apart. There, at one mean-value k-point, away from Γ, VASP relaxed 18 defect structures with PBEsol, and then, with r²SCAN, the best at each charge that the defect held. A relaxation stops, often at its first step in the second functional, once it is predicted to gain under 4 meV more in the first or 8 meV in the second, and that gain is counted. One that runs out of steps may have up to 50 meV left. The size correction (after Kumagai and Oba) uses a static permittivity of 13 to 24 by axis.", "VASP then ran HSE06 on six of the defect's structures and on the perfect cell, with the atoms held. Those are the states that were stable in r²SCAN or might become so, and the hybrid hasn't tested any other charge. The valence-band top is the perfect cell's highest level, moved by r²SCAN's step from its k-point to the true top, and the gap of 2.4 eV is HSE06's by our DFT code. These values leave out spin–orbit coupling, which hardly changes the ground state's gap.", "Each charge's spin was chosen at a k-point that splits degenerate levels, and in PBEsol unless another came close there, so a higher one may be the true one. Only the nearest neighbours are listed, so longer bonds may be left out.", "The remaining notes are on the crystal's structure and ground state.", "The gap in r²SCAN is typically 20 to 30% too narrow, by our tests."], "caution": "Some of these results are doubtful; see the notes after them.", "values": {"host_band_gap_eV": 2.39, "stable_charges": [3, -1], "transition_levels": [{"charges": "+3/-1", "above_valence_band_eV": 0.65, "below_conduction_band_eV": 1.74}]}, "structure": {"cell": {"a": 5.714, "b": 3.633, "c": 7.924, "beta": 108.28}, "sites": [["Y", "2e", 0.2015, 0.25, 0.3998], ["W", "2e", 0.3847, 0.25, 0.8197], ["N", "2e", 0.0728, 0.25, 0.6539], ["N", "2e", 0.5612, 0.25, 0.6637], ["N", "2e", 0.6324, 0.25, 0.0904]], "relaxed_in": "r²SCAN", "starting_structure": "a calculated one from the Materials Project"}, "ground_state": {"method": "r²SCAN", "program": "our DFT code", "energy_above_hull_meV_per_atom": 36, "magnetic_order": "none"}, "notes_on_the_results": {"notes": ["As the Fermi level rises through the gap, the defect's charge goes from +3 to −1. (+3/−1) lies 0.65 eV above the valence-band top and 1.74 eV below the conduction-band bottom. It takes more than one electron at once (negative U), and there the charge +2 lies 0.30 eV higher, +1 lies 0.81 eV higher and 0 lies 0.29 eV higher.", "Counting from the valence-band top, the study from r²SCAN's energies, in the same gap, has (+3/−1) at 0.59 eV.", "At a charge of −1, it has 6 N at 2.29 to 2.40 Å, where Y had 6 N at 2.35 to 2.43 Å. At a charge of +3, with two unpaired electrons and 72% of the atoms' spin on two N, it has 4 N at 2.04 to 2.21 Å, where Y had 6 N at 2.35 to 2.43 Å (of which 2 N are now 2.70 to 2.79 Å away), and lies 0.5 Å off the site, and one N atom has moved 1.6 Å off its site, and two N have formed a bond of 1.28 Å.", "At a charge of +3, HSE06 leaves a force of 1.6 eV/Å, net of any in the perfect cell, on an atom, so that state might gain up to some tenths of an eV by relaxing.", "The remaining notes are on the crystal's structure and ground state.", "The crystal lies 36 meV per atom above another structure of this formula, one from our own calculations in space group Pnma."], "on_the_method": {"known_error": "Only two deep acceptors' levels were checked, which were 0.06 and 0.13 eV deeper than measured."}}, "run_times": {"this_property": ["Our DFT code, r²SCAN single point (10 atoms, 60 k-points): 7 s on 4 vCPUs (AMD EPYC).", "Our DFT code, HSE06 single point with band energies (10 atoms, 60 k-points, bands at 1 k-point): 62 s on 16 vCPUs (AMD EPYC).", "Our DFT code, r²SCAN single point with band energies (10 atoms, 120 k-points, bands at 4 k-points): 9 s on 4 vCPUs (AMD EPYC).", "Our DFT code, r²SCAN DFPT Γ-point phonons, permittivity and Born charges with their ground state (10 atoms, 96 k-points, further k-points of its own for the field's response): 36 s on 16 vCPUs (AMD EPYC).", "pydefect, finite-size charge corrections, 31 runs: 2 to 4 s each on 4 vCPUs, summing to 90 s.", "Its runs, timed or not, include those on the perfect crystal, and the semilocal search for the defect's structures."]}}